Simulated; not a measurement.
{"formula": "AgC6F5", "space_group": "Cmcm", "property": "lattice thermal conductivity", "of": {"temperature_K": 300}, "method": {"name": "the phonons' Boltzmann equation with three-phonon, four-phonon and isotope scattering, and wave-like tunnelling between branches, on forces from r²SCAN+rVV10", "program": "The DFT code, phono3py 4.13 and FourPhonon 1.3, with our own scripts for the force constants", "known_error": "Our test against measurement left out runs that failed such a check."}, "notes": ["An element's sites are numbered in the order in which the structure lists them.", "Wavevectors q are in the reciprocal axes of the conventional cell.", "The remaining notes are on the crystal's structure and ground state.", "r²SCAN+rVV10 puts Cu's and Ag's filled d levels too high, so such a compound's gap is typically 1 to 2 eV too narrow, and can close."], "caution": "Some of these results are doubtful; see the notes after them.", "structure": {"cell": {"a": 9.677, "b": 11.279, "c": 5.517}, "sites": [["Ag", "4a", 0, 0, 0], ["C", "4c", 0, 0.1503, 0.25], ["C", "4c", 0, 0.4008, 0.25], ["C", "8g", 0.1216, 0.2168, 0.25], ["C", "8g", 0.1239, 0.3393, 0.25], ["F", "4c", 0, 0.5186, 0.25], ["F", "8g", 0.2429, 0.3996, 0.25], ["F", "8g", 0.245, 0.1619, 0.25]], "relaxed_in": "r²SCAN+rVV10", "starting_structure": "a measured one from the Crystallography Open Database"}, "values": {"conductivity_W_per_m_K": null}, "ground_state": {"method": "r²SCAN+rVV10", "program": "dft", "energy_above_hull_meV_per_atom": 391, "magnetic_order": "none"}, "notes_on_the_results": {"notes": ["The conductivity isn't settled, since much of the heat would pass by tunnelling between modes, which this method overestimates in a crystal of weakly bound layers, chains or molecules.", "The solution itself came to 0.83 W/(m K), as a mean over directions. That and the figures below may be far off, and count as no values. The force constants were fitted to the forces in 58 randomly displaced supercells, with Born charges found by perturbation theory with r²SCAN.", "By direction, the solution came to 0.69 W/(m K) along a, 0.61 along b and 1.20 along c. The lowest isn't settled, since much of it is tunnelling between modes, which this method overestimates across weakly bound layers or chains. The middle principal value, 0.69, may be too high, since 41% of it is tunnelling between modes, which this method overestimates across weakly bound chains or molecules.", "The heat capacity is 1.95 MJ/(m³ K). In displacements as large as classical thermal motion's, the cubic forces are 13% of the harmonic ones. The strongest bonds set that figure, which says little of a loosely held atom. Over all the modes, most of which carry little heat, the phonons' widths are on average 5.4% of their frequencies, and would be 2.6% without four-phonon scattering. Four-phonon collisions make 30% of the scattering of those that carry the heat.", "Half of the heat is carried by phonons below 41 cm⁻¹, and nine tenths below 121, in a spectrum that reaches 1639 and whose widest gap runs from 759 to 954. Half is carried by free paths of over 4.6 nm, in modes that hold 2.0% of the heat capacity. Half is carried by phonons that are faster than 1.5 km/s, and half by those that live longer than 3.1 ps. These medians follow whichever modes still carry the heat, so more scattering can raise them.", "By frequency, in steps of 20 cm⁻¹ from zero, the shares of the heat are 21, 26, 19, 9, 9, 6, 2, 2 and 2%, with 4% above 180. By branch, counted from the lowest at each wavevector, the first 6 carry 20, 20, 12, 6, 5 and 4%, and the other 66 together 34%.", "These are the 8 modes with the largest shares of the heat on this mesh of 270 wavevectors, each with its number of equivalent wavevectors, its frequency, speed and lifetime, and their joint share: branch 2 at q = (0, 0, 1/9), ×2, 11 cm⁻¹, 1.6 km/s, 100 ps, 6.3%; branch 1 at q = (0, 0, 1/9), ×2, 8 cm⁻¹, 1.1 km/s, 140 ps, 4.2%; branch 1 at q = (1/5, 0, 0), ×2, 10 cm⁻¹, 1.4 km/s, 70 ps, 3.6%; branch 2 at q = (1/5, 1/3, 1/9), ×8, 27 cm⁻¹, 2.1 km/s, 5.5 ps, 2.7%; branch 2 at q = (0, 1/3, 1/9), ×4, 25 cm⁻¹, 2.4 km/s, 5.8 ps, 2.0%; branch 3 at q = (0, 1/3, 0), ×2, 32 cm⁻¹, 2.6 km/s, 6.8 ps, 1.9%; branch 1 at q = (1/5, 1/3, 0), ×4, 15 cm⁻¹, 1.1 km/s, 18 ps, 1.4%; branch 4 at q = (1/5, 1/3, 1/9), ×8, 40 cm⁻¹, 1.8 km/s, 3.5 ps, 1.2%. The modes nearest Γ also stand for the longer waves that the mesh misses, so their shares, and those of the lowest frequencies, depend on the mesh. The four-phonon rates are sampled at random, so the lifetime and share of a mode that is scattered mostly that way can be far off.", "It would be 53% higher without four-phonon scattering, the same with one isotope of each element, and the same by relaxation times, which treat every collision as resisting the flow. Tunnelling between modes gives 28% of it, or 0.23 W/(m K), which is left out of the shares of the heat above. Our own correction for the longest sound waves, which phono3py's mesh samples poorly, gives 8% of the conductivity. In grains of 100 nm, whose walls scatter every phonon, it is 0.75 W/(m K), or 90% as much. Of the heat in those grains, tunnelling aside, half is carried below 48 cm⁻¹ and nine tenths below 127, and the lowest three branches carry 44%. Tunnelling isn't calculated again for the mean values without four-phonon scattering, with one isotope of each element and in grains, but is held at 0.23 W/(m K).", "By the fitted force constants, the lowest optical mode at Γ is 38 cm⁻¹, with 73% of its kinetic energy on F (36% on F2 and 25% on F1) and 27% on C (13% on C4); and the lowest mode of the waves that double the cell, at the zone-boundary point q = (1, 0, 0), is 22 cm⁻¹, moving the atoms mostly along c, with 54% of its kinetic energy on Ag, 35% on F (17% on F1 and 10% on F2) and 10% on C. Under 40 cm⁻¹ the fit can be off by tens of cm⁻¹, and can hide a weak instability.", "At 300 K its phonons are strongly damped. Heat then also shifts their frequencies, which is left out, and can change the value by a third or more. The widths and the four-phonon share may be too high, and the conductivity too low, since the crystal has stiff bonds, with phonons up to 1639 cm⁻¹, and where such bonds swing, as in a molecular ion, this method can overstate four-phonon scattering.", "In its harmonic spectrum, by frozen waves, a mode at Γ or on the zone's boundary is too soft, beside the calculation's noise, to be sure of its frequency or that it's real."]}, "run_times": {"this_property": ["Drawing of randomly displaced supercells: 2 s on 4 vCPUs (AMD EPYC).", "r²SCAN+rVV10 single point, 62 runs: from 7 s (72 atoms, 4 k-points) to 37 s (120 atoms, 2×2×2 k-mesh) on 16 vCPUs (AMD EPYC), summing to 15 min.", "r²SCAN DFPT permittivity and Born charges with their ground state (24 atoms, 32 k-points, further k-points of its own for the field's response): 15 s on 16 vCPUs (AMD EPYC).", "phono3py and FourPhonon, phonon Boltzmann transport with three-phonon scattering and randomly sampled four-phonon processes, after a fit of force constants to given forces (24 atoms, 270 three-phonon q-points): 4.0 min on 16 vCPUs (Intel Xeon).", "Together these used 5.1 vCPU-hours."]}}